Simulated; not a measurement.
{"formula": "In3SnBr5", "space_group": "P2_12_12_1", "property": "relaxed structure and formation energy", "method": {"name": "r²SCAN+rVV10", "program": "our DFT code"}, "notes": ["A learned potential took the relaxation's first steps, and DFT finished it. No distortion of lower symmetry was looked for, except any that an order of spins or orbitals brings, so the crystal may be unstable against one.", "The values with spin–orbit coupling rest on a further run, with no atom moved. All the others leave it out. In our tests on six compounds, our DFT code and VASP differed by 0.01 eV per atom on average in the coupling's effect on the formation energy.", "The hull is built from a list of measured and predicted phases of these elements, in the same method. Most of those were relaxed by a learned potential and then loosely by DFT, which in a few left the potential's cell as it was.", "A label such as In1 counts that element's sites, in the structure's order.", "The formation energy is relative to fcc In, grey Sn and solid Br₂.", "Our list of phases has no other structure of this formula, so none was compared.", "The gap of a halide in r²SCAN+rVV10 is typically 25 to 35% too narrow, by our tests."], "values": {"formation_energy_eV_per_atom": -0.764, "energy_above_hull_meV_per_atom": 15, "cohesive_energy_eV_per_atom": 2.85, "band_gap_eV": 2.29, "gap_is_direct": false, "least_direct_gap_eV": 2.36, "density_g_per_cm3": 5.06, "volume_Å3_per_atom": 31.48, "magnetic_order": "none", "formation_energy_with_spin_orbit_eV_per_atom": -0.754, "band_gap_with_spin_orbit_eV": 2.21, "least_direct_gap_with_spin_orbit_eV": 2.28, "dimensions_of_bonding": 3, "is_polar": false, "nearest_neighbours_Å": {"Sn–Br": 2.79, "In–Br": 3.11}, "neighbours": {"In1": "8 Br at 3.12 to 3.70 Å and 1 In at 3.37 Å", "In2": "7 Br at 3.15 to 3.52 Å [1 more Br at 4.19 Å]", "In3": "8 Br at 3.11 to 3.69 Å and 1 In at 3.37 Å", "Sn": "6 Br at 2.79 to 3.44 Å [1 more Br at 3.64 Å]", "Br1": "2 Sn at 2.79 and 3.44 Å and 4 In at 3.24 to 3.52 Å", "Br2, Br3 and Br5": "1 Sn at 2.87 to 3.11 Å and 5 In at 3.11 to 3.70 Å", "Br4": "1 Sn at 2.91 Å and 4 In at 3.12 to 3.47 Å"}, "lowest_mixture_of_other_formulas": [{"formula": "In7Br9", "space_group": "Pa-3", "share_of_atoms": 0.593, "formation_energy_eV_per_atom": -0.812, "structure_is_from": "the Materials Project"}, {"formula": "InBr3", "space_group": "C2/m", "share_of_atoms": 0.296, "formation_energy_eV_per_atom": -1.007, "structure_is_from": "the Materials Project"}, {"formula": "Sn", "share_of_atoms": 0.111}], "energy_above_that_mixture_meV_per_atom": 15}, "structure": {"cell": {"a": 8.304, "b": 8.991, "c": 15.176}, "sites": [["In", "4a", 0.0531, 0.1057, 0.2121], ["In", "4a", 0.0888, 0.1827, 0.5238], ["In", "4a", 0.2145, 0.6994, 0.4456], ["Sn", "4a", 0.0638, 0.5478, 0.7], ["Br", "4a", 0.0825, 0.8346, 0.6299], ["Br", "4a", 0.101, 0.005, 0.9801], ["Br", "4a", 0.1073, 0.4703, 0.1027], ["Br", "4a", 0.2315, 0.1774, 0.7311], ["Br", "4a", 0.2474, 0.3362, 0.3427]], "relaxed_in": "r²SCAN+rVV10", "before_relaxation": {"source": "a calculated one from the Materials Cloud three-dimensional crystals database, as copied in the data set Massive Atomic Diversity", "space_group": "P2_12_12_1", "cell": {"a": 8.242, "b": 8.879, "c": 14.945}, "sites": [["In", "4a", 0.0552, 0.0946, 0.2075], ["In", "4a", 0.08, 0.173, 0.5241], ["In", "4a", 0.2163, 0.704, 0.445], ["Sn", "4a", 0.0709, 0.547, 0.7033], ["Br", "4a", 0.08, 0.8461, 0.6307], ["Br", "4a", 0.0922, 0.0013, 0.9789], ["Br", "4a", 0.1087, 0.4532, 0.1075], ["Br", "4a", 0.2288, 0.1983, 0.7253], ["Br", "4a", 0.2397, 0.3367, 0.3467]]}}, "notes_on_the_results": {"notes": ["Through its 8 Br, In1 shares faces with 5 In and 1 Sn, edges with 3 In and 2 Sn, and corners with 7 In and 2 Sn. Through its 7 Br, In2 shares faces with 3 In and 1 Sn, edges with 5 In, and corners with 7 In and 5 Sn. Through its 8 Br, In3 shares faces with 6 In and 2 Sn, edges with 2 In and 1 Sn, and corners with 6 In and 2 Sn. Through its 6 Br, Sn shares faces with 4 In, edges with 3 In, and corners with 9 In and 2 Sn (Sn–Br–Sn 102°).", "No moments survive from a start with parallel spins.", "The band gap is indirect, from Γ to a point near k = (0.35, 0.33, 0). The least direct gap lies at a point near k = (0.33, 0.33, 0). Here k is in the reciprocal axes of the conventional cell."], "on_the_method": {"known_error": "On compounds with a large volume per atom in our tests, it missed measured formation enthalpies by 0.06 eV per atom and volumes by 1.7% on average. Its competing phases and elements may have used any of our builds. Put on one zero, their energies agreed within 0.13 meV per atom in nine of ten, but about one magnetic run in fifty ended in another state."}}, "run_times": {"relaxation_and_ground_state": ["The learned potential PET-MAD, first guess at the structure, which DFT may not use (36 atoms): 16 s on 4 vCPUs (Intel Xeon).", "Our DFT code, r²SCAN+rVV10 single point (36 atoms, 8 k-points, spin-polarised): 12 s on 16 vCPUs (AMD EPYC).", "Our DFT code, r²SCAN+rVV10 single point (36 atoms, 8 k-points): 22 s on 4 vCPUs (Intel Xeon).", "Our DFT code, r²SCAN+rVV10 relaxation, 2 runs (36 atoms): 26 s (36 k-points, 2 steps) and 29 s (8 k-points, 8 steps) on 16 vCPUs (AMD EPYC).", "Our DFT code, r²SCAN+rVV10 single point with band energies, 3 runs (36 atoms, 8 k-points): from 26 s (bands at 17 k-points) to 36 s (bands at 29 k-points) on 16 vCPUs (AMD EPYC), summing to 91 s.", "Our DFT code, r²SCAN+rVV10+SOC single point with band energies (36 atoms, 8 k-points, bands at 15 k-points): 1.8 min on 16 vCPUs (AMD EPYC).", "Together these used 73 vCPU-minutes."]}}